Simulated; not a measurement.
{"formula": "K3AsSe3", "space_group": "P2_13", "property": "lattice thermal conductivity", "of": {"temperature_K": 300}, "method": {"name": "the phonons' Boltzmann equation with three-phonon, four-phonon and isotope scattering, and wave-like tunnelling between branches, on forces from r²SCAN+rVV10", "program": "The DFT code, phono3py 4.13 and FourPhonon 1.3, with our own scripts for the force constants", "known_error": "In our test of r²SCAN near 300 K on 7 crystals with such strongly damped phonons, it was typically a factor of 1.4 from the measured value, and mostly too low."}, "notes": ["The crystal is taken as perfectly ordered, and any mixing of its elements on one kind of site, as in a solid solution, would usually lower the conductivity, and greatly if their masses differ widely.", "The conductivity is a mean over directions, for the perfect lattice as it is at 0 K, whether or not that survives to this temperature.", "The force constants were fitted to the forces in 50 randomly displaced supercells, with Born charges found by perturbation theory with r²SCAN.", "The strongest bonds set the cubic forces' share, which says little of a loosely held atom.", "The carriers' medians are weighted by the heat that each mode carries, and that of the free path needn't be the product of the other two. These medians follow whichever modes still carry the heat, so more scattering can raise them.", "Branches are counted from the lowest at each wavevector.", "The phonons' mesh has 125 wavevectors, and a listed mode's share of the heat is that of all its equivalent wavevectors together. The modes nearest Γ also stand for the longer waves that the mesh misses, so their shares, and those of the lowest frequencies, depend on the mesh.", "Tunnelling between branches is in the conductivity, and is left out of the shares of the heat and of the medians.", "Wavevectors q are in the reciprocal axes of the conventional cell.", "The remaining notes are on the crystal's structure and ground state.", "The gap in r²SCAN+rVV10 is typically 20 to 30% too narrow, by our tests."], "caution": "Some of these results are doubtful; see the notes after them.", "values": {"conductivity_W_per_m_K": 0.35, "isotopically_pure_conductivity_W_per_m_K": 0.35, "conductivity_in_100_nm_grains_W_per_m_K": 0.32, "frequency_below_which_heat_is_carried_in_100_nm_grains_cm-1": {"50%": 23, "90%": 98}, "percent_of_heat_by_the_lowest_three_branches_in_100_nm_grains": 75, "lattice_thermal_diffusivity_mm2_per_s": 0.28, "isochoric_heat_capacity_MJ_per_m3_K": 1.25, "heat_carriers": {"median_free_path_nm": 8.6, "median_speed_km_per_s": 1.5, "median_lifetime_ps": 5.1, "percent_of_heat_capacity_that_carries_half_the_heat": 0.47}, "frequency_below_which_heat_is_carried_cm-1": {"50%": 21, "90%": 80}, "percent_of_heat_by_frequency_cm-1": {"0 to 20": 40, "20 to 40": 42, "40 to 60": 5, "60 to 80": 3, "80 to 100": 1, "100 to 120": 1, "120 to 140": 3, "over 140": 4}, "percent_of_heat_by_branch": {"1": 32, "2": 23, "3": 23, "4": 3, "5": 1, "6": 0, "7 to 84": 18}, "modes_that_carry_the_most_heat": [{"branch": 1, "at": "q = (1/5, 0, 0)", "equivalent_wavevectors": 6, "frequency_cm-1": 11, "speed_km_per_s": 1.5, "lifetime_ps": 24, "percent_of_heat": 11.6}, {"branch": 2, "at": "q = (1/5, 0, 0)", "equivalent_wavevectors": 6, "frequency_cm-1": 11, "speed_km_per_s": 1.6, "lifetime_ps": 19, "percent_of_heat": 10.0}, {"branch": 1, "at": "q = (1/5, 1/5, 0)", "equivalent_wavevectors": 12, "frequency_cm-1": 15, "speed_km_per_s": 1.5, "lifetime_ps": 12, "percent_of_heat": 9.4}, {"branch": 3, "at": "q = (1/5, 1/5, 0)", "equivalent_wavevectors": 12, "frequency_cm-1": 27, "speed_km_per_s": 2.3, "lifetime_ps": 5.0, "percent_of_heat": 9.2}, {"branch": 3, "at": "q = (1/5, 0, 0)", "equivalent_wavevectors": 6, "frequency_cm-1": 21, "speed_km_per_s": 2.7, "lifetime_ps": 5.8, "percent_of_heat": 8.8}, {"branch": 2, "at": "q = (1/5, 1/5, 0)", "equivalent_wavevectors": 12, "frequency_cm-1": 17, "speed_km_per_s": 1.6, "lifetime_ps": 5.2, "percent_of_heat": 4.4}, {"branch": 3, "at": "q = (1/5, 1/5, 1/5)", "equivalent_wavevectors": 8, "frequency_cm-1": 32, "speed_km_per_s": 1.8, "lifetime_ps": 4.5, "percent_of_heat": 3.1}, {"branch": 1, "at": "q = (1/5, 1/5, 1/5)", "equivalent_wavevectors": 8, "frequency_cm-1": 20, "speed_km_per_s": 1.5, "lifetime_ps": 5.3, "percent_of_heat": 2.4}], "heat_capacity_weighted_anharmonic_linewidth_percent_of_frequency": 5.2, "cubic_forces_at_classical_thermal_displacements_percent_of_harmonic": 27, "four_phonon_percent_of_heat_carrying_phonons_scattering": 13, "tunnelling_percent_of_conductivity": 42}, "structure": {"cell": {"a": 9.635}, "sites": [["K", "4a", 0.0755, 0.0755, 0.0755], ["K", "4a", 0.3139, 0.3139, 0.3139], ["K", "4a", 0.8188, 0.8188, 0.8188], ["As", "4a", 0.5248, 0.5248, 0.5248], ["Se", "12b", 0.0045, 0.2123, 0.3977]], "relaxed_in": "r²SCAN+rVV10", "starting_structure": "a calculated one from the Materials Project"}, "ground_state": {"method": "r²SCAN+rVV10", "program": "dft", "energy_above_hull_meV_per_atom": 0, "magnetic_order": "none"}, "notes_on_the_results": {"notes": ["The conductivity would be 9% higher without four-phonon scattering, and unchanged in the relaxation-time approximation.", "Our own correction for the longest sound waves, which phono3py's mesh samples poorly, gives 13% of the conductivity.", "The grains' walls are taken to scatter every phonon. The conductivity in grains includes 0.15 W/(m K) of tunnelling, which was calculated again with the walls' scattering added to the modes' widths.", "Tunnelling isn't calculated again for the mean values without four-phonon scattering and with one isotope of each element, but is held at 0.15 W/(m K).", "By the fitted force constants, the lowest optical mode at Γ is 37 cm⁻¹, with 59% of its kinetic energy on Se, 30% on As and 11% on K; and the lowest mode of the waves that double the cell, at X, is 25 cm⁻¹, moving the atoms mostly across the wavevector, with 57% of its kinetic energy on Se, 22% on K and 21% on As. Under 40 cm⁻¹ the fit can be off by tens of cm⁻¹, and can hide a weak instability. A mode can be low because its atoms are heavy, so these shares needn't show which atom is held most loosely.", "At 300 K its phonons are strongly damped. Heat then also shifts their frequencies, which is left out, and can change the value by a third or more.", "A separate calculation of its harmonic spectrum, by frozen waves, found no imaginary mode at its own wavevectors."]}, "run_times": {"this_property": ["Drawing of randomly displaced supercells: 2 s on 4 vCPUs (AMD EPYC).", "r²SCAN+rVV10 single point, 30 runs: from 21 s (84 atoms, 4 k-points) to 79 s (140 atoms, 4 k-points) on 16 vCPUs, summing to 22 min.", "r²SCAN+rVV10 single point, 6 runs: from 3 s (112 atoms, 2 k-points) to 6 s (140 atoms, 2×2×2 k-mesh) on one H100 GPU, summing to 23 s.", "r²SCAN+rVV10 single point, 18 runs: from 65 s (112 atoms, 2 k-points) to 5.9 min (84 atoms, 4 k-points) on 4 vCPUs, summing to 44 min.", "r²SCAN DFPT permittivity and Born charges with their ground state (28 atoms, 3×3×3 k-mesh, further k-points of its own for the field's response): 2.0 min on 4 vCPUs (Intel Xeon 6975P-C).", "phono3py and FourPhonon, phonon Boltzmann transport with three-phonon scattering and randomly sampled four-phonon processes, after a fit of force constants to given forces (28 atoms, 125 three-phonon q-points): 2.2 min on 16 vCPUs (AMD EPYC).", "Together these used 9.4 vCPU-hours and 23 s of an H100."]}}